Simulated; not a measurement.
{"formula": "Pd5Ga6", "space_group": "Immm", "property": "plasma frequency and Fermi velocity", "method": {"name": "r²SCAN", "program": "The DFT code and BoltzTraP2 26.3.1", "known_error": "In our tests on 28 metals, its plasma frequencies missed the measured ones by 13% in the median and were mostly too high, most of all in the magnets Fe and FeSn, at 1.7 and 2.6 times the measured."}, "notes": ["BoltzTraP2 interpolated the bands from 520 irreducible k-points. The sums over the Fermi surface are at 300 K, without spin–orbit coupling. The plasma frequency is Drude's, unscreened. All electrons are taken to have one mean free path λ, which isn't calculated. Correlations that make electrons heavier are left out."], "structure": {"cell": {"a": 4.271, "b": 6.219, "c": 12.662}, "sites": [["Pd", "2a", 0, 0, 0], ["Pd", "4i", 0, 0, 0.3284], ["Pd", "4j", 0.5, 0, 0.1669], ["Ga", "4h", 0, 0.2278, 0.5], ["Ga", "8l", 0, 0.2609, 0.1585]], "relaxed_in": "r²SCAN", "starting_structure": "a calculated one from the Alexandria database"}, "values": {"plasma_frequency_eV": 4.81, "rms_fermi_velocity_1e5_m_per_s": 6.28, "resistivity_times_mean_free_path_1e-16_ohm_m2": 14.1, "lowest_plasma_frequency_eV": 4.29, "highest_plasma_frequency_eV": 5.21, "resistivity_times_mean_free_path_along_best_axis_1e-16_ohm_m2": 12.7, "resistivity_times_mean_free_path_along_worst_axis_1e-16_ohm_m2": 16.6}, "ground_state": {"method": "r²SCAN", "program": "dft", "energy_above_hull_meV_per_atom": 73, "magnetic_order": "none"}, "notes_on_the_results": {"notes": ["The plasma frequency is 5.21 eV along b, 4.88 along a and 4.29 along c, with a root mean square of 4.81. On their own k-mesh, these sums have 0.34 states per eV and atom at the Fermi level.", "The resistivity times λ is 12.7 × 10⁻¹⁶ Ω m² along b, 13.5 along a and 16.6 along c, with a harmonic mean of 14.1."]}, "run_times": {"this_property": ["r²SCAN single point with band energies, 5 runs (11 atoms, 320 k-points): from 6 s (bands at 77 k-points) to 18 s (bands at 520 k-points) on 16 vCPUs (AMD EPYC), summing to 60 s.", "BoltzTraP2, band interpolation and Boltzmann transport, 3 runs (11 atoms, 7 bands): from 8 s (77 irreducible k-points) to 11 s (520 irreducible k-points) on 4 vCPUs (AMD EPYC), summing to 28 s.", "Together these used 18 vCPU-minutes."]}}